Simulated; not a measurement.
{"formula": "Cu3Zn2", "space_group": "R-3m", "property": "plasma frequency and Fermi velocity", "method": {"name": "r²SCAN", "program": "The DFT code and BoltzTraP2 26.3.1", "known_error": "In our tests on 28 metals, its plasma frequencies missed the measured ones by 13% in the median and were mostly too high, most of all in the magnets Fe and FeSn, at 1.7 and 2.6 times the measured."}, "notes": ["BoltzTraP2 interpolated the bands from 6728 irreducible k-points. The sums over the Fermi surface are at 300 K, without spin–orbit coupling. The plasma frequency is Drude's, unscreened. All electrons are taken to have one mean free path λ, which isn't calculated. Correlations that make electrons heavier are left out."], "caution": "The crystal's structure or ground state is in some doubt; see the notes after the results.", "values": {"plasma_frequency_eV": 8.83, "rms_fermi_velocity_1e5_m_per_s": 11.7, "resistivity_times_mean_free_path_1e-16_ohm_m2": 7.61, "lowest_plasma_frequency_eV": 8.72, "highest_plasma_frequency_eV": 9.04, "resistivity_times_mean_free_path_along_best_axis_1e-16_ohm_m2": 7.45, "resistivity_times_mean_free_path_along_worst_axis_1e-16_ohm_m2": 7.95}, "structure": {"cell": {"a": 2.614, "c": 31.168}, "sites": [["Cu", "3a", 0, 0, 0], ["Cu", "6c", 0, 0, 0.1991], ["Zn", "6c", 0, 0, 0.4004]], "relaxed_in": "r²SCAN", "starting_structure": "a calculated one from the Alexandria database"}, "ground_state": {"method": "r²SCAN", "program": "dft", "energy_above_hull_meV_per_atom": 49, "magnetic_order": "none"}, "notes_on_the_results": {"notes": ["The plasma frequency is 8.72 eV in the ab plane and 9.04 along c, with a root mean square of 8.83. On their own k-mesh, these sums have 0.27 states per eV and atom at the Fermi level.", "The resistivity times λ is 7.45 × 10⁻¹⁶ Ω m² in the ab plane and 7.95 along c, with a harmonic mean of 7.61.", "The remaining notes are on the crystal's structure and ground state.", "Another structure of this formula, one from Alexandria in space group Fdd2, lies 32 meV per atom below the crystal."]}, "run_times": {"this_property": ["r²SCAN single point with band energies, 6 runs (5 atoms, 675 k-points): from 10 s to 20 s (both of those: bands at 320 k-points) on 4 vCPUs (Intel Xeon), summing to 90 s.", "r²SCAN single point with band energies, 7 runs (5 atoms, 675 k-points): from 7 s (bands at 870 k-points) to 20 s (bands at 1,682 k-points) on 16 vCPUs (Intel Xeon), summing to 1.7 min.", "BoltzTraP2, band interpolation and Boltzmann transport, 4 runs (5 atoms, 5 bands): from 16 s (160 irreducible k-points) to 62 s (2,236 irreducible k-points) on 4 vCPUs (AMD EPYC), summing to 2.1 min.", "BoltzTraP2, band interpolation and Boltzmann transport (5 atoms, 5 bands, 6,728 irreducible k-points): 2.8 min on 32 vCPUs (AMD EPYC).", "Together these used 2.2 vCPU-hours."]}}